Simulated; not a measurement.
{"formula": "FeAl4O7", "space_group": "Cmcm", "property": "refractive index and optical absorption", "method": {"name": "r²SCAN+U by independent particles, moved to HSE06's gap, without excitons, local fields, phonons or spin–orbit coupling", "program": "dft", "known_error": "We have no test on magnets, and in our tests on 54 other crystals with direct gaps over 1.2 eV, it missed the refractive index measured below the gap by 3% on average."}, "notes": ["In a magnet one shift for all transitions is crude, and those within an ion's own shell, which colour many such crystals, are missing.", "The onsets share the error of HSE06's gap. In our tests on 44 magnetic insulators of 3d metals, HSE06 missed the measured gap, mostly an edge of absorption, by 0.7 eV on average, and was usually too wide.", "The remaining notes are on the crystal's structure and ground state.", "In our tests on oxides, the gap in r²SCAN with a U missed measured ones by 0.5 eV on average, and was about as often too wide as too narrow.", "r²SCAN+U can choose the wrong magnetic order, or give one to a crystal that really has none."], "values": {"refractive_index_at_long_wavelengths": 1.68, "electronic_permittivity": 2.82, "refractive_index_at_589_nm": 1.7, "refractive_index_at_589_nm_by_polarisation": {"along a": 1.71, "along b": 1.69, "along c": 1.7}, "birefringence_at_long_wavelengths": 0.013, "birefringence_at_589_nm": 0.015, "abbe_number": 48, "onset_of_direct_absorption_at_1_per_μm_eV": 5.06, "onset_above_band_gap_eV": 1.92, "onset_of_direct_absorption_at_10_per_μm_eV": 6.13, "direct_absorption_at_589_nm_per_μm": 0, "efficiency_of_an_ideal_solar_cell_0.5_μm_thick_by_direct_absorption_percent": 0.4}, "structure": {"cell": {"a": 12.672, "b": 7.267, "c": 5.954}, "sites": [["Fe", "4c", 0, 0.2601, 0.25], ["Al", "8e", 0.3076, 0, 0], ["Al", "8g", 0.1134, 0.8404, 0.25], ["O", "4c", 0, 0.975, 0.25], ["O", "8g", 0.2301, 0.9805, 0.25], ["O", "16h", 0.1155, 0.3013, 0.5116]], "relaxed_in": "r²SCAN+U (U = 2.5 eV on Fe)", "starting_structure": "a calculated one from the Alexandria database"}, "ground_state": {"method": "r²SCAN+U", "program": "dft", "energy_above_hull_meV_per_atom": 81, "magnetic_order": "antiferromagnetic"}, "notes_on_the_results": {"notes": ["Every transition is moved up by 0.55 eV, which makes the least direct gap 3.15 eV, as in HSE06. That is also its band gap, to within 0.02 eV.", "The transition across r²SCAN+U's least direct gap is weak: its Kane energy 2|p|²/m is 0.05 eV, as a mean over polarisations (0.16 along a, 0.00 along b and 0.00 along c). That is summed over the 2 transitions within about 0.03 eV of the lowest. The first transition at that point whose mean Kane energy is 1 eV or more lies 2.91 eV higher.", "Direct absorption that is under 1 per μm, but can still matter in a thick piece, begins at the least direct gap of 3.15 eV.", "Some polarisation reaches 1 per μm at 4.86 eV, and at 5.77 eV all of them do, a spread of 0.90 eV. By axis, it is first reached at 4.99 eV along a, 5.76 eV along b and 4.86 eV along c. In between, the strongest absorption falls back to 1.2 per μm, at 5.01 eV.", "Sunlight (AM1.5G) offers 1.2 mA/cm² above the band gap of 3.14 eV, of which a film 500 nm thick on a mirror, with no reflection at its front, absorbs 0.1. With only the radiative loss of a perfect absorber with that gap, a film's efficiency would be 0.4%."]}, "run_times": {"this_property": ["HSE06 single point with band energies (48 atoms, 3×3×3 k-mesh, bands at 5 k-points, spin-polarised): 74 s on 32 vCPUs (AMD EPYC).", "r²SCAN+U single point with independent-particle optics (48 atoms, 128 k-points, 286 bands, k·p interpolation between the k-points, spin-polarised): 3.7 min on 16 vCPUs (AMD EPYC).", "r²SCAN+U single point with independent-particle optics (48 atoms, 128 k-points, 1 k-point for the optics, 90 empty bands, spin-polarised): 87 s on 16 vCPUs (AMD EPYC).", "Together these used 2.0 vCPU-hours."]}}